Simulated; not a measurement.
{"formula": "ScAg2Al", "space_group": "P6_3/mmc", "property": "relaxed structure and formation energy", "method": {"name": "r²SCAN", "program": "dft", "known_error": "On alloys and other crystals with few anions or none in our tests, it missed measured formation enthalpies by 0.05 eV per atom and volumes by 1.5% on average. Its competing phases and elements may have used any of our builds. Put on one zero, their energies agreed within 0.13 meV per atom in nine of ten, but about one magnetic run in fifty ended in another state."}, "notes": ["A learned potential took the relaxation's first steps, and DFT finished it. No distortion of lower symmetry was looked for, except any that an order of spins or orbitals brings, so the crystal may be unstable against one.", "The hull is built from a list of measured and predicted phases of these elements, in the same method. Most of those were relaxed by a learned potential and then loosely by DFT, which in a few left the potential's cell as it was.", "In our tests the cohesive energies of 22 transition metals missed by 0.4 eV per atom on average, and a compound carries its elements' errors in proportion.", "The states at the Fermi level are averaged over about 0.1 eV.", "The formation energy is relative to hcp Sc (ferromagnetic in r²SCAN, unlike the real metal; the moments lower that metal by about 40 meV per Sc atom), fcc Ag and fcc Al."], "values": {"formation_energy_eV_per_atom": -0.269, "energy_above_hull_meV_per_atom": 58, "cohesive_energy_eV_per_atom": 3.61, "band_gap_eV": 0.0, "states_at_fermi_level_per_eV_per_atom": 0.55, "unenhanced_sommerfeld_coefficient_mJ_per_K2_per_mol_of_atoms": 1.31, "density_g_per_cm3": 6.43, "volume_Å3_per_atom": 18.56, "magnetic_order": "none", "dimensions_of_bonding": 3, "is_polar": false, "nearest_neighbours_Å": {"Ag–Al": 2.68, "Sc–Ag": 2.89}, "neighbours": {"Sc": "8 Ag (2 at 2.89 and 6 at 2.94 Å) and 6 Al at 3.36 Å", "Ag": "3 Al at 2.68 Å, 4 Ag (1 at 2.82 and 3 at 2.97 Å) and 4 Sc (1 at 2.89 and 3 at 2.94 Å)", "Al": "6 Ag at 2.68 Å and 6 Sc at 3.36 Å"}, "lowest_mixture_of_other_formulas": [{"formula": "ScAg4", "space_group": "I4/m", "share_of_atoms": 0.625, "formation_energy_eV_per_atom": -0.187, "structure_is_from": "the Materials Project"}, {"formula": "ScAl2", "space_group": "Fd-3m", "share_of_atoms": 0.375, "formation_energy_eV_per_atom": -0.53, "structure_is_from": "the Materials Project"}], "energy_above_that_mixture_meV_per_atom": 47}, "measured": ["Measured on ScAlAg2 (Fm-3m): volume 17.68 Å³/atom (diffraction)."], "structure": {"cell": {"a": 4.465, "c": 8.6}, "sites": [["Sc", "2c", "1/3", "2/3", 0.25], ["Ag", "4f", "1/3", "2/3", 0.5858], ["Al", "2a", 0, 0, 0]], "relaxed_in": "r²SCAN", "before_relaxation": {"source": "a calculated one from the Open Quantum Materials Database", "space_group": "P6_3/mmc", "cell": {"a": 4.48, "c": 8.611}, "sites": [["Sc", "2c", "1/3", "2/3", 0.25], ["Ag", "4f", "1/3", "2/3", 0.5862], ["Al", "2a", 0, 0, 0]]}}, "notes_on_the_results": {"notes": ["The crystal lies 58 meV per atom above another structure of this formula, a measured one (COD 1509642) in space group Fm-3m. That structure has a formation energy of −0.327 eV per atom and 17.7 Å³ per atom, and is listed with 4 atoms in its primitive cell. On its own mesh of k-points, that structure's gap is zero in r²SCAN.", "No lower state came from starting with parallel or opposed spins."]}, "run_times": {"relaxation_and_ground_state": ["The learned potential PET-MAD, first guess at the structure, which DFT may not use (8 atoms): 16 s on 4 vCPUs (AMD EPYC).", "r²SCAN single point, 8 runs: from 5 s (8 atoms, 75 k-points, spin-polarised) to 24 s (16 atoms, 128 k-points, spin-polarised, light settings) on 4 vCPUs (AMD EPYC), summing to 82 s.", "r²SCAN single point, 2 runs (16 atoms, 128 k-points, spin-polarised, light settings): 19 to 27 s each on 16 vCPUs (Intel Xeon).", "r²SCAN relaxation (8 atoms, 405 k-points, 5 steps): 18 s on 4 vCPUs (Intel Xeon).", "r²SCAN single point with band energies (8 atoms, 405 k-points, bands at 147 k-points): 16 s on 4 vCPUs (Intel Xeon).", "Together these used 21 vCPU-minutes."]}}